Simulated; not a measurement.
{"formula": "Ag4TeS", "space_group": "C2/c", "property": "optical response and colour of a metal", "method": {"name": "r²SCAN", "program": "dft", "known_error": "In our tests on 21 metals, its reflectance near 633 nm missed the measured one by 4 percentage points in the median, but by 19 to 28 in copper, TiN and AuAl₂, and in an earlier test by 38 in VN."}, "notes": ["The spectrum is that of independent particles, without local fields or spin–orbit coupling. The free electrons' damping isn't calculated, but taken as 0.1 eV. The transitions between bands are smeared by 0.1 eV, and their lifetimes, which would smooth peaks and dips, are left out.", "A reflectance is a flat surface's at normal incidence, and the colour is that of its mirror reflection in daylight. They and ε are means over polarisations. The film is free-standing and has that mean ε, and the sunlight is AM1.5G. The sphere is far smaller than the wavelength, and a value for a range is a mean over photon energy. The dip is the lowest clear local minimum from 390 to 750 nm, and its place is only rough.", "r²SCAN puts the filled d bands of Ag too high, so any transitions from them begin too low, in a true metal by some tenths of an eV.", "The remaining notes are on the crystal's structure and ground state.", "r²SCAN puts Cu's and Ag's filled d levels too high, so such a compound's gap is typically 0.6 to 1.1 eV too narrow, and can close."], "caution": "Some of these results are doubtful; see the notes after them.", "values": {"unscreened_plasma_energy_of_free_electrons_eV": null, "polarisation_of_plasmon_and_onset": "none, as they are those of the mean ε", "lowest_plasmon_eV": null, "interband_onset_eV": null, "reflectance_percent": {"450 nm": 30, "550 nm": 33, "633 nm": 34, "650 nm": 34}, "permittivity_at_633_nm": {"ε1": 10, "ε2": 8.0}, "dip_in_reflectance": {"wavelength_nm": 410, "reflectance_percent": 30}, "interband_ε2": {"0.5 eV": 3.7, "0.75 eV": 3.7, "1 eV": 3.7, "1.25 eV": 4.5, "1.5 eV": 5.5, "2 eV": 8.2, "3 eV": 6.6, "5 eV": 8.6}, "colour_CIELAB": {"L*": 64, "a*": 1, "b*": 3, "C*": 4}, "sunlight_absorbed_by_an_opaque_piece_percent": 67, "daylight_through_a_10_nm_film_percent": 45, "width_of_hyperbolic_range_eV": 0.0, "absorption_of_a_small_sphere_in_water_um2_per_um3": {"400 to 700 nm": 9.8, "700 to 1350 nm": 2.8}, "mean_interband_ε2_from_800_to_2500_nm": 4.2}, "structure": {"cell": {"a": 14.257, "b": 6.935, "c": 6.099, "beta": 115.69}, "sites": [["Ag", "8f", 0.0938, 0.0633, 0.9941], ["Ag", "8f", 0.1637, 0.4902, 0.6485], ["Te", "4e", 0, 0.2877, 0.25], ["S", "4c", 0.25, 0.25, 0]], "relaxed_in": "r²SCAN", "starting_structure": "a calculated one from the Alexandria database"}, "ground_state": {"method": "r²SCAN", "program": "dft", "energy_above_hull_meV_per_atom": 57, "magnetic_order": "none"}, "notes_on_the_results": {"notes": ["In this method it is a semimetal, whose few free carriers depend on how the Fermi level is smeared. Their plasma energy comes out about 0.3 eV (0.5 at 19° from a, 0.3 along b and 0.2 at 45° from c), which is too rough to count as a value, and the plasmon gets none either.", "Up to 8 eV, the mean ε₂ of the transitions between bands has local peaks of 8.5 at 2.1 eV and 11 at 4.1 eV. It is already over 1 at 0.3 eV, the lowest energy that is looked at, so no onset is given.", "At 633 nm, by axis, ε is 9.0 + 5.6i at 29° from a, 9.8 + 7.3i at 54° from c and 13 + 11i along b. Depending on the polarisation, the reflectance runs from 30 to 40%, a contrast of 10 points.", "The absorption of a small sphere of it in water has no strong, clear peak between 0.5 and 5 eV, but rises to 45 μm² per μm³ by 5 eV. The sphere's plasmon needs ε₁ near −3.5 and a small ε₂.", "From 5.56 eV to 6.65 eV, ε₁ is negative for one polarisation and positive for another. But to count as hyperbolic it has to be larger in size than ε₂ in both, and no such range is 0.05 eV wide. Within that stretch it comes nearest at 5.85 eV, where ε is −0.68 + 7.9i at 6° from a and 0.67 + 7.6i nearly perpendicular to the ab plane."]}, "run_times": {"this_property": ["r²SCAN single point with independent-particle optics (12 atoms, 216 k-points, 108-point k-mesh for the optics, 175 bands, k·p interpolation between the k-points): 43 s on 16 vCPUs (AMD EPYC)."]}}